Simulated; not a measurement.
{"formula": "Co2B2O5", "space_group": "P-1", "property": "electric field gradients and quadrupole couplings", "method": {"name": "r²SCAN+U (U = 2.3 eV on Co)", "program": "dft", "known_error": "In our tests on 74 crystals, none a known magnet or with a U, 83 quadrupole couplings lay typically 10% from the measured ones, but small ones can be far off, and in four salts with nearly degenerate d orbitals Fe's Mössbauer splittings were mostly 1.6 to 3 times too large."}, "notes": ["The gradients are for atoms at rest. Vzz is the tensor's principal value of largest size. A coupling is the size of eQVzz/h, for the isotope's tabulated quadrupole moment Q (Stone, IAEA, INDC(NDS)-0833, 2021). A site's number counts its element's sites in the structure's order.", "The gradients are those of the magnetic state, whose order, uneven filling of the orbitals or slight distortion can give a site a gradient or an asymmetry that the structure's symmetry forbids. Where it makes a site's atoms differ, the largest is given. An NQR line leaves out the hyperfine field of that order, which would split it.", "The remaining notes are on the crystal's structure and ground state.", "In our tests on oxides, the gap in r²SCAN with a U missed measured ones by 0.5 eV on average, and was about as often too wide as too narrow.", "r²SCAN+U can choose the wrong magnetic order, or give one to a crystal that really has none."], "caution": "Some of these results are doubtful; see the notes after them.", "values": {"sites": {"Co1": {"Vzz_1e21_V_per_m2": -7.63, "asymmetry": 0.99, "isotope": "59Co", "quadrupole_coupling_size_MHz": 77.5, "highest_NQR_line_MHz": 14.9}, "Co2": {"Vzz_1e21_V_per_m2": 9.39, "asymmetry": 0.57, "isotope": "59Co", "quadrupole_coupling_size_MHz": 95.3, "highest_NQR_line_MHz": 19.7}, "B1": {"Vzz_1e21_V_per_m2": 2.63, "asymmetry": 0.5, "Vzz_axis": "at 89° to its shortest bond (to O)", "isotope": "11B", "quadrupole_coupling_size_MHz": 2.58, "highest_NQR_line_MHz": 1.34}, "B2": {"Vzz_1e21_V_per_m2": 2.75, "asymmetry": 0.43, "Vzz_axis": "at 89° to its shortest bond (to O)", "isotope": "11B", "quadrupole_coupling_size_MHz": 2.69, "highest_NQR_line_MHz": 1.39}, "O1": {"Vzz_1e21_V_per_m2": 8.52, "asymmetry": 0.69, "isotope": "17O", "quadrupole_coupling_size_MHz": 5.27, "highest_NQR_line_MHz": 1.47}, "O2": {"Vzz_1e21_V_per_m2": -4.69, "asymmetry": 0.93, "isotope": "17O", "quadrupole_coupling_size_MHz": 2.9, "highest_NQR_line_MHz": 0.777}, "O3": {"Vzz_1e21_V_per_m2": -5.24, "asymmetry": 0.85, "isotope": "17O", "quadrupole_coupling_size_MHz": 3.24, "highest_NQR_line_MHz": 0.879}, "O4": {"Vzz_1e21_V_per_m2": -9.3, "asymmetry": 0.28, "isotope": "17O", "quadrupole_coupling_size_MHz": 5.76, "highest_NQR_line_MHz": 1.7}, "O5": {"Vzz_1e21_V_per_m2": -5.67, "asymmetry": 0.98, "isotope": "17O", "quadrupole_coupling_size_MHz": 3.51, "highest_NQR_line_MHz": 0.932}}}, "structure": {"cell": {"a": 3.174, "b": 6.168, "c": 9.254, "alpha": 104.41, "beta": 90.57, "gamma": 92.02}, "sites": [["Co", "2i", 0.2286, 0.2174, 0.3594], ["Co", "2i", 0.2631, 0.6279, 0.8996], ["B", "2i", 0.1653, 0.1176, 0.8296], ["B", "2i", 0.1995, 0.6823, 0.354], ["O", "2i", 0.0617, 0.8618, 0.2992], ["O", "2i", 0.2419, 0.4782, 0.2558], ["O", "2i", 0.2383, 0.3011, 0.945], ["O", "2i", 0.2709, 0.7209, 0.5018], ["O", "2i", 0.2832, 0.9057, 0.8174]], "relaxed_in": "r²SCAN+U (U = 2.3 eV on Co)", "starting_structure": "a measured one from the Crystallography Open Database"}, "ground_state": {"method": "r²SCAN+U", "program": "dft", "energy_above_hull_meV_per_atom": 24, "magnetic_order": "antiferromagnetic"}, "notes_on_the_results": {"notes": ["By Löwdin's projections, B1's p orbital along the axis of Vzz holds 0.53 electrons, and the two across it 0.63 each on average; B2's p orbital along the axis of Vzz holds 0.52 electrons, and the two across it 0.63 each on average. These counts move charge from anions to cations, so they compare only between sites with like neighbours, and to about 0.03 electron. So small an imbalance says little about the gradient.", "Where the asymmetry is near 1, Vzz's sign and axis say little.", "The remaining notes are on the crystal's structure and ground state.", "The electrons with a U may settle in several states, and this is the lowest that a search found in this cell."]}, "run_times": {"this_property": ["r²SCAN+U single point with electric field gradients (36 atoms, 120 k-points, spin-polarised): 41 s on 16 vCPUs (AMD EPYC).", "r²SCAN+U single point (36 atoms, 120 k-points, spin-polarised): 1.9 min on 16 vCPUs (AMD EPYC).", "Together these used 41 vCPU-minutes."]}}